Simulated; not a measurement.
{"material": "amorphous Ga₅₁In₃₀Al₁₁Sn₈ oxide", "family": "amorphous oxide semiconductors", "design": {"base": "Ga", "second": "Sn", "second_percent": 8, "third": "Al", "third_percent": 11, "fourth": "In", "fourth_percent": 30}, "nominal_atomic_percent": {"Al": 4.33, "Ga": 20.08, "In": 11.81, "O": 60.63, "Sn": 3.15}, "method": "One cell of this glass, which learned potentials quenched from the melt and DFT then relaxed. One cell's values scatter about the glass's. Springs kept the hot anions from pairing. So fast a quench leaves more disorder than a real glass has, and the composition may really crystallise or unmix. VASP then calculated the cells in r²SCAN+rVV10 at one k-point, without spin. A cell counts as relaxed if no force is over 0.15 eV/Å. A learned potential proposes how the ions follow a strain or a field, and directions in which it slides are pinned. That can leave one cell's modulus a fifth too high. The moduli are Voigt's averages, an upper bound. Neighbours are counted within 1.32 times the cation's usual distance to its three nearest anions, and their means are over the cations. The mean bond length averages each kind of bond's median. The formation energy is from the elements' crystals and molecules, whose runs had their own cutoff and k-meshes, with no correction. The electrons' responses are plain r²SCAN's. The spectrum is of independent electrons on a finer mesh, with the empty bands raised by HSE06's shift. Tauc's line is fitted where α is 30,000 to 200,000 per cm, and no gap is given where it ends well below the cells' lowest transitions. The index is at 633 nm, from ε∞ in a finite field, with that spectrum's dispersion.", "check_against_measurements": {"summary": "Against measurements on dense films and bulk glasses of oxides and oxynitrides, this method's mean error, and its root-mean-square error in a change, were: density 1% low and 5% (45 cases); Young's modulus 18% low and 21% (29 cases); index 1% high and 3% (34 cases); dielectric constant κ 3% low and 37% (76 cases); Tauc gap 13% low and 23% (31 cases, and 1 with no value). Over amorphous materials of all sorts, they were 1% high and 2% for 50 bond lengths, and 1% high and 13% for 53 coordination numbers. No formation energy or thermal conductivity was compared.", "properties": {"density": {"bar": "met", "least_change_taken_as_resolved": "12%"}, "Young's modulus": {"bar": "missed, with an error in a change of 21% (23% among films), against a bar of 11% and 64% for predicting no change", "least_change_taken_as_resolved": "26%"}, "refractive index": {"bar": "missed, with an error in a change of 4.1% among films, against a bar of 3.5% and 19% for predicting no change", "least_change_taken_as_resolved": "7%"}, "dielectric constant κ": {"bar": "missed, with an error in a change of 37% (45% among films), against a bar of 15% and 90% for predicting no change", "least_change_taken_as_resolved": "57%"}, "mean bond length": {"bar": "missed, with an error in a change of 2.7% among films, against a bar of 2% and 22% for predicting no change", "least_change_taken_as_resolved": "4%"}, "mean coordination number": {"bar": "missed, with an error in a change of 13% (15% among films), against a bar of 10% and 69% for predicting no change", "least_change_taken_as_resolved": "17%"}}}, "atoms_in_the_cell": {"Al": 4, "Ga": 20, "In": 12, "O": 60, "Sn": 3}, "density_g_per_cm3": 5.801, "youngs_modulus_gpa": 130.762, "mean_coordination": 5.103, "mean_bond_length_angstrom": 2.006, "formation_energy_ev_per_atom": -2.035, "static_dielectric_constant": 13.087, "refractive_index": 1.965, "bulk_modulus_gpa": 115.018, "shear_modulus_gpa": 49.89, "electronic_dielectric_constant": 3.718, "hse06_gap_between_levels_at_gamma_ev": 2.997, "failures": [], "structure_from_the_learned_potential": {"cubic_cell_side_angstrom": 10.643, "positions_angstrom": {"Al": [[6.194, 7.005, 9.182], [8.612, 3.43, 2.669], [1.229, 1.653, 6.531], [6.806, 0.416, 6.459]], "Ga": [[4.262, 2.19, 1.891], [6.941, 1.904, 10.471], [2.806, 7.62, 6.26], [10.446, 7.084, 5.317], [2.595, 4.411, 6.26], [5.06, 4.655, 0.155], [10.167, 7.394, 10.614], [0.303, 0.008, 8.841], [9.032, 1.719, 4.762], [1.257, 7.988, 3.041], [5.526, 3.016, 7.923], [1.17, 3.054, 3.685], [8.565, 4.54, 10.593], [6.802, 5.915, 3.826], [8.786, 8.934, 3.924], [0.2, 2.401, 0.432], [3.018, 0.238, 4.199], [9.77, 10.011, 6.307], [5.308, 5.565, 6.472], [4.84, 9.838, 0.056]], "In": [[6.528, 0.326, 2.782], [6.596, 7.718, 1.473], [2.927, 1.978, 9.53], [5.788, 2.667, 4.905], [8.831, 2.37, 7.87], [0.587, 4.953, 8.298], [7.729, 9.357, 8.899], [5.811, 8.442, 5.236], [3.772, 5.484, 3.306], [1.581, 5.155, 0.795], [8.233, 5.772, 7.16], [3.083, 7.222, 9.283]], "O": [[6.903, 3.75, 0.129], [9.584, 10.589, 4.596], [4.26, 6.897, 5.368], [9.167, 3.031, 1.0], [7.588, 2.021, 5.93], [7.263, 7.898, 3.608], [10.11, 1.972, 6.305], [10.159, 1.608, 9.331], [9.165, 4.379, 8.737], [0.982, 6.646, 9.612], [2.077, 6.449, 2.428], [4.305, 3.983, 1.783], [10.144, 5.684, 6.43], [6.68, 10.33, 4.799], [0.47, 8.623, 1.203], [5.48, 9.485, 1.764], [2.318, 4.347, 4.431], [1.486, 7.791, 5.022], [0.698, 10.491, 7.053], [8.358, 10.622, 7.364], [3.005, 1.238, 1.01], [1.268, 3.329, 1.882], [6.257, 6.118, 0.032], [8.378, 10.079, 2.492], [5.406, 6.535, 2.71], [5.288, 1.447, 6.669], [6.949, 1.977, 8.637], [9.96, 2.985, 3.765], [2.245, 6.013, 7.178], [2.738, 1.316, 7.479], [1.33, 3.524, 9.964], [3.442, 5.661, 10.562], [8.5, 8.125, 0.558], [2.204, 9.709, 2.953], [9.177, 8.325, 5.892], [3.013, 8.671, 7.764], [8.072, 5.023, 2.934], [5.754, 1.418, 1.125], [5.997, 8.622, 9.88], [5.484, 4.616, 4.47], [6.831, 6.517, 5.713], [4.463, 1.414, 3.604], [7.846, 0.244, 10.47], [4.928, 6.531, 8.113], [7.802, 7.244, 8.515], [9.916, 9.262, 9.502], [1.853, 0.106, 9.704], [4.566, 0.385, 9.315], [1.364, 3.399, 7.1], [10.117, 7.631, 3.529], [4.564, 3.288, 9.5], [6.658, 4.407, 7.3], [1.776, 1.557, 4.752], [4.302, 3.947, 6.654], [3.771, 9.78, 5.455], [0.212, 0.66, 1.207], [5.954, 9.558, 7.179], [9.91, 5.64, 0.554], [3.294, 8.778, 0.204], [7.496, 2.19, 3.366]], "Sn": [[4.051, 10.423, 7.432], [9.354, 9.996, 0.822], [1.956, 10.117, 0.959]]}}, "structure_relaxed_by_dft": {"cubic_cell_side_angstrom": 10.63, "positions_angstrom": {"Al": [[6.19, 7.0, 9.172], [8.597, 3.426, 2.658], [1.23, 1.648, 6.521], [6.81, 0.422, 6.461]], "Ga": [[4.251, 2.187, 1.89], [6.94, 1.889, 10.467], [2.802, 7.622, 6.243], [10.43, 7.071, 5.307], [2.592, 4.4, 6.254], [5.063, 4.652, 0.168], [10.161, 7.38, 10.597], [0.291, 0.007, 8.823], [9.018, 1.715, 4.75], [1.243, 7.981, 3.033], [5.521, 3.01, 7.921], [1.169, 3.049, 3.675], [8.528, 4.56, 10.6], [6.796, 5.91, 3.813], [8.761, 8.923, 3.92], [0.194, 2.396, 0.427], [3.017, 0.226, 4.195], [9.766, 9.997, 6.294], [5.307, 5.557, 6.461], [4.832, 9.842, 0.076]], "In": [[6.504, 0.323, 2.792], [6.588, 7.716, 1.469], [2.915, 1.982, 9.51], [5.775, 2.667, 4.906], [8.821, 2.408, 7.856], [0.59, 4.948, 8.297], [7.711, 9.355, 8.872], [5.798, 8.439, 5.229], [3.767, 5.5, 3.311], [1.592, 5.139, 0.801], [8.228, 5.785, 7.151], [3.076, 7.221, 9.271]], "O": [[6.877, 3.729, 0.165], [9.595, 10.571, 4.573], [4.251, 6.882, 5.338], [9.145, 3.02, 0.995], [7.572, 2.032, 5.927], [7.232, 7.891, 3.603], [10.101, 1.965, 6.301], [10.14, 1.618, 9.311], [9.148, 4.402, 8.74], [0.983, 6.656, 9.576], [2.067, 6.437, 2.427], [4.279, 3.985, 1.792], [10.134, 5.658, 6.416], [6.702, 10.312, 4.807], [0.471, 8.611, 1.202], [5.449, 9.462, 1.797], [2.32, 4.342, 4.421], [1.469, 7.819, 5.016], [0.717, 10.475, 7.035], [8.36, 10.626, 7.353], [2.993, 1.227, 1.011], [1.274, 3.308, 1.868], [6.298, 6.098, 0.023], [8.352, 10.069, 2.482], [5.403, 6.502, 2.663], [5.282, 1.432, 6.664], [6.951, 1.967, 8.628], [9.943, 2.999, 3.76], [2.243, 6.01, 7.165], [2.742, 1.314, 7.458], [1.33, 3.524, 9.941], [3.445, 5.662, 10.547], [8.494, 8.096, 0.578], [2.209, 9.691, 2.946], [9.151, 8.306, 5.897], [3.015, 8.668, 7.758], [8.062, 5.029, 2.895], [5.729, 1.384, 1.115], [5.987, 8.612, 9.883], [5.487, 4.614, 4.474], [6.831, 6.523, 5.71], [4.466, 1.404, 3.612], [7.841, 0.228, 10.454], [4.924, 6.536, 8.097], [7.8, 7.249, 8.51], [9.895, 9.233, 9.479], [1.846, 0.105, 9.685], [4.568, 0.396, 9.307], [1.359, 3.387, 7.106], [10.081, 7.608, 3.515], [4.548, 3.291, 9.492], [6.666, 4.405, 7.31], [1.772, 1.548, 4.745], [4.302, 3.929, 6.652], [3.784, 9.738, 5.444], [0.206, 0.649, 1.2], [5.963, 9.545, 7.183], [9.919, 5.625, 0.563], [3.281, 8.768, 0.2], [7.482, 2.19, 3.363]], "Sn": [[4.055, 10.409, 7.43], [9.34, 9.968, 0.823], [1.948, 10.101, 0.954]]}}, "run_times": ["melt and quench on the learned potential PET-MAD-S 1.6 (with VASP's single points, to correct its pressure), 6 runs (99 to 102 atoms): 2,044 to 3,855 s each on 16 vCPUs (AMD EPYC, Intel Xeon).", "r²SCAN+rVV10 relaxation in VASP, 6 runs (99 to 102 atoms): 1,061 to 5,676 s each on 16 vCPUs (AMD EPYC, Intel Xeon).", "r²SCAN response to a field in VASP, 4 runs (99 atoms): 1,681 to 3,403 s each on 16 vCPUs (AMD EPYC, Intel Xeon).", "r²SCAN+rVV10 force constants in VASP, 4 runs (99 atoms): 1,779 to 2,242 s each on 16 vCPUs (AMD EPYC).", "r²SCAN+rVV10 elastic constants in VASP, 6 runs (99 to 102 atoms): 1,831 to 3,496 s each on 16 vCPUs (AMD EPYC, Intel Xeon).", "HSE06 levels in VASP, 4 runs (99 atoms): 189 to 311 s each on 16 vCPUs (Intel Xeon).", "r²SCAN optical spectrum in VASP, 4 runs (99 atoms): 1,258 to 2,095 s each on 16 vCPUs (AMD EPYC, Intel Xeon)."]}